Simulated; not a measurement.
{"formula": "BaCu3Ga2", "space_group": "C2/m", "property": "Bader charges", "method": {"name": "r²SCAN, with Bader's analysis of the density", "program": "our DFT code", "known_error": "In our tests on over 100 crystals, our DFT code's and VASP's mean charges of an element differed by 0.01 e in the median, and by about 0.3 e at most, in perchlorates, where our DFT code's match a calculation with all the electrons."}, "notes": ["Sites are numbered by element in the order of the structure's list, and are given only where an element's atoms differ by 0.05 e or more.", "A Bader charge is not an oxidation state: in a salt it's usually smaller, and in an alloy it also counts how the atoms share the space.", "Our own script averages the atoms' charges, and gives any maximum of the density on a bond between two like atoms of a non-metal or metalloid to those atoms.", "Electrons between the atoms, as in an electride, count as an atom's unless the density has a maximum there."], "values": {"mean_charges_e": {"Ba": 1.22, "Cu": -0.31, "Ga": -0.15}, "charges_of_unlike_sites_e": {"Cu1": -0.31, "Cu2": -0.35, "Cu3": -0.26, "Ga1": -0.05, "Ga2": -0.25}, "mean_basin_volumes_Å3": {"Ba": 30.2, "Cu": 16.1, "Ga": 20.9}}, "structure": {"cell": {"a": 15.927, "b": 4.24, "c": 7.91, "beta": 115.86}, "sites": [["Ba", "4i", 0.1493, 0, 0.0953], ["Cu", "4i", 0.0151, 0, 0.6621], ["Cu", "4i", 0.3003, 0, 0.5344], ["Cu", "4i", 0.4114, 0, 0.3799], ["Ga", "4i", 0.1588, 0, 0.5872], ["Ga", "4i", 0.4714, 0, 0.7531]], "relaxed_in": "r²SCAN", "starting_structure": "a calculated one from the Alexandria database"}, "ground_state": {"method": "r²SCAN", "program": "our DFT code", "energy_above_hull_meV_per_atom": 65, "magnetic_order": "none"}, "notes_on_the_results": {"notes": ["The remaining notes are on the crystal's structure and ground state.", "Another structure of this formula, one from Alexandria in space group Cmcm, lies 24 meV per atom below the crystal."]}, "run_times": {"this_property": ["Our DFT code, r²SCAN single point with Bader charges (12 atoms, 384 k-points): 41 s on 16 vCPUs (Intel Xeon)."]}}